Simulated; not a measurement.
{"property": "core-level binding energies and their shifts (XPS)", "surface": "Ru(0001), with a quarter layer of O in hcp hollows (2×2)", "species": "PCl3 (phosphorus trichloride), adsorbed whole. Its P is bonded to 1 Ru of the surface.", "structure_from": "r²SCAN+rVV10 in our DFT code relaxed it, after a search with a learned potential. It's the lowest structure found in which the adsorbate stays whole, but the search also met a lower product of a reaction. In that functional it lies at -2.10 eV from the clean slab and the free adsorbate.", "series": ["Core levels after adsorption of the compounds MCl3 on Ru(0001), with a quarter layer of O in hcp hollows (2×2), changing the central atom M", "Core levels after adsorption of PCl3 on the metals, nitrides and oxides that meet in selective deposition, changing the surface", "Core levels after adsorption of PCl3 on Ru(0001), changing how the surface is ended"], "slab": "The slab was cut from the bulk crystal, with 4 atomic layers. The lowest 2 are held at the bulk's places. Here its cell has 64 Ru, 4 O, P and 3 Cl in all, on 1.01 nm², which makes 0.99 of the added species per nm².", "definition": "A binding energy is the energy that takes one electron out of that atom's core shell, with the other electrons relaxed and the nuclei held, as in the main line of an X-ray photoelectron spectrum (XPS). It counts from the Fermi level. For a shift from a gas, the clean face's work function is added. A shift is this line less the other, so that a positive one is a higher binding energy. Its initial-state part is the change in the depth of the shell's Kohn–Sham level without a hole, and its final-state part is the rest, which is negative where the hole is better screened. Satellites, multiplets and vibrations are left out.", "method": "Plane-wave PAW DFT in VASP 6.6.1, in r²SCAN, RPBE and PBEsol, all on that one structure, with a cutoff of 450 eV, real-space projectors, Gaussian smearing of 0.15 eV, a shifted 3×3 mesh, and the Coulomb kernel cut off across the vacuum. The PAW files are Ru, O, P_GW and Cl_GW. Each energy is the difference of two self-consistent total energies, with and without the hole (ΔSCF). The hole is spherical and has no spin, and the rest of the core is frozen. The runs have no spin. The electron goes to the Fermi level. Our own classical correction, for a charge and its mirror image with the calculated dipole, takes out the repulsion of the hole's periodic images. Charges are Bader's, from critic2, and count the hole's own. They're only a rough guide to a shift, since a hole makes its atom's basin swell, and the border between two atoms of one element moves easily. So a species' gain of Bader electrons overstates what the hole draws from the slab, most of all where its atom is bonded to the surface. A bond here is a distance within about 0.4 Å of the sum of two covalent radii.", "scale": "The calculation gives only differences, so each functional is made to match one measured line of each element, which no shift depends on: P 2p3/2 at 137.04 eV in PH3 gas (our estimate from the 136.87 eV of Perry et al., 1974, on a later calibration); Cl 2p3/2 at 207.39 eV in HCl gas (as given by Beach, 1985); Ru 3d5/2 at 280 eV from the Fermi level in ruthenium (as given by the X-Ray Data Booklet).", "known_errors": "Our lab check was on faces of metals, clean and with atoms or small molecules. r²SCAN missed 19 measured shifts of the substrate's own top atoms by 0.07 eV on average, or 20% of their mean size (RPBE by 0.06 eV and PBEsol by 0.06 eV), and by 0.1 at most, and had the right sign in 15 of the 15 of 0.2 eV or more. It missed 34 binding energies by 0.20 eV on average, or 0.05% (RPBE by 0.26 eV and PBEsol by 0.27 eV), and by 0.7 at most. In a change of those from one species or surface to another it missed by 0.29 eV, or 23% of the changes' mean size. That met our own marks. It had no case like this one, with such a species on this sort of substrate, so these values' errors may be larger. On the molecules by which we chose the PAW files, r²SCAN's shifts differed on average from those of all-electron PySCF, whose whole core relaxes, by 0.25 eV for P (7%; 6 molecules; 0.10 eV in the final-state part alone), 0.09 eV for Cl (3%; 7 molecules; 0.03 eV in the final-state part alone) and 0.34 eV for Ru (5%; 3 molecules; 0.07 eV in the final-state part alone). In tests on Al, Cu or Ru, a line moved by 0.02 eV on average and 0.07 at most with the holes twice as far apart, at the same coverage (6 holes, in PBEsol); by 0.01 eV on average and 0.02 at most with a finer k-mesh (6 holes, in PBEsol); by 0.04 eV on average and 0.14 at most with a cutoff of 600 eV and exact projectors (6 holes, in r²SCAN). At the top of a tall species the holes' distance moved one by 0.11 eV. No thicker slab of a metal was tested. No shift of a surface species from a free molecule was checked against measurements, and such a one also has the error of the face's vacuum level. The lines are for this coverage, and include the field of the species in the other cells. In three PBEsol tests outside metals, a quarter of the coverage moved a line by 0.14 to 0.37 eV, or 14 to 27% of the species' change to the vacuum level. A line also depends on its structure: bonds 0.02 Å shorter moved one molecule's Hf 4f by 0.22 eV.", "substrate": {"about": "Its own lines are of a hole in a supercell of 96 atoms of the bulk crystal, at the slab's calculated lattice. The scales' crystals have lattices of their own, so even a pure metal's line can differ a little from the one that sets its scale.", "binding_energy_eV": {"Ru 3d5/2": {"r²SCAN": 279.99, "RPBE": 280.0, "PBEsol": 279.99}}, "clean_face's_work_function_eV": {"r²SCAN": 5.21, "RPBE": 5.02, "PBEsol": 5.3}, "work_function_with_the_species_in_r²SCAN_eV": 5.13}, "lines": [{"line": "P 2p3/2", "atom": "P1", "which_is": "P in PCl3, bonded to 3 Cl, and to Ru of the surface", "atoms_like_it_with_itself": 1, "bond_lengths_ang": {"Cl": [2.06, 2.06, 2.06], "surface Ru": [2.22]}, "height_over_the_clean_face's_outermost_heavy_atom_ang": 1.1, "binding_energy_eV": {"r²SCAN": 132.13, "RPBE": 132.0, "PBEsol": 132.01}, "shifts": [{"from": "free PCl3's P bonded to 3 Cl", "eV": {"r²SCAN": -2.52, "RPBE": -2.62, "PBEsol": -2.42}, "initial-state_part_in_r²SCAN_eV": 0.7, "final-state_part_in_r²SCAN_eV": -3.22}], "in_r²SCAN": {"bader_charge_without_and_with_the_hole_e": [1.56, 0.64], "species'_gain_of_bader_electrons_with_the_hole": 1.0, "correction_for_the_hole's_images_already_included_eV": 0.0}}, {"line": "Cl 2p3/2", "atom": "Cl2", "which_is": "Cl in PCl3, bonded to P", "atoms_like_it_with_itself": 3, "bond_lengths_ang": {"P": [2.06]}, "height_over_the_clean_face's_outermost_heavy_atom_ang": 2.1, "binding_energy_eV": {"r²SCAN": 199.06, "RPBE": 199.03, "PBEsol": 199.01}, "shifts": [{"from": "free PCl3's Cl bonded to P", "eV": {"r²SCAN": -2.12, "RPBE": -2.25, "PBEsol": -2.07}, "initial-state_part_in_r²SCAN_eV": 0.29, "final-state_part_in_r²SCAN_eV": -2.41}], "in_r²SCAN": {"bader_charge_without_and_with_the_hole_e": [-0.53, 0.03], "species'_gain_of_bader_electrons_with_the_hole": 0.66, "correction_for_the_hole's_images_already_included_eV": -0.04}}, {"line": "Ru 3d5/2", "atom": "Ru3", "which_is": "surface Ru bonded to 9 Ru, and to P of the species", "atoms_like_it_with_itself": 1, "bond_lengths_ang": {"Ru": "2.66 to 2.71", "species P": [2.22]}, "height_over_the_clean_face's_outermost_heavy_atom_ang": -1.1, "binding_energy_eV": {"r²SCAN": 279.6, "RPBE": 279.63, "PBEsol": 279.62}, "shifts": [{"from": "the substrate's own line", "eV": {"r²SCAN": -0.39, "RPBE": -0.37, "PBEsol": -0.38}, "initial-state_part_in_r²SCAN_eV": -0.54, "final-state_part_in_r²SCAN_eV": 0.15}], "in_r²SCAN": {"bader_charge_without_and_with_the_hole_e": [-0.09, -0.39], "correction_for_the_hole's_images_already_included_eV": 0.0}}], "agreement_of_the_functionals": {"shifts_whose_sign_they_agree_on": 3, "shifts_whose_sign_they_disagree_on": 0, "their_mean_span": "0.13 eV, or 8% of the shifts' mean size"}, "clean_face's_top_atoms'_binding_energies_in_r²SCAN_eV": ["Ru bonded to O and 9 Ru, 1.1 Å deep: 280.10", "Ru bonded to 9 Ru, 1.2 Å deep: 279.49", "Ru bonded to 12 Ru, 3.2 Å deep: 280.20"], "structure": {"about": "In Å, with z along the outward normal. The atoms with lines are numbered, and the rest of the species and the slab's nearest atoms follow.", "cell_ang": [[10.788, 0.0, 0.0], [-5.394, 9.343, 0.0], [0.0, 0.0, 20.0]], "atoms": ["P1 0.00 0.00 0.00", "Cl2 -1.56 0.90 0.99", "Ru3 0.00 0.00 -2.22", "Cl 0.00 -1.81 0.99", "Cl 1.56 0.90 0.99", "Ru 0.00 -1.58 -4.36", "Ru 1.37 0.79 -4.36", "Ru -1.38 0.79 -4.36", "Ru -1.27 -2.39 -2.26", "Ru -2.71 0.09 -2.26", "Ru -1.43 2.30 -2.26", "Ru 1.28 -2.39 -2.26", "Ru 1.44 2.30 -2.26", "Ru 2.71 0.09 -2.26", "O -2.72 -1.58 -1.14", "O 0.00 3.14 -1.14", "O 2.73 -1.57 -1.14"]}, "run_times": ["the ground state of a slab in VASP, in PBEsol and then RPBE and then r²SCAN (72 atoms): 1,314 s on 16 vCPUs (Intel Xeon).", "a core hole of a slab in VASP, in PBEsol and then RPBE and then r²SCAN, 3 runs (72 atoms): 1,556 to 1,847 s each on 16 vCPUs (AMD EPYC)."]}